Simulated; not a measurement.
{"formula": "Cs2Li2GeO4", "space_group": "P-1", "property": "Seebeck coefficient against doping and temperature", "of": {"carriers": "holes"}, "method": {"name": "Boltzmann equation at a constant relaxation time, on r²SCAN's bands with spin–orbit coupling", "program": "The DFT code and BoltzTraP2 26.3.1", "known_error": "In our only tests with gaps over 1 eV in r²SCAN, on three oxides and TiCoSb, whose gaps reach 2.2 eV, it fell short of all 14 measured coefficients, typically by a third. Our checks add no k-points between the lines that a note describes, so a value can occasionally be off by several times what they show, above all where many bands cross near an edge, as in a supercell."}, "notes": ["Each mass is that of one parabolic band with as many holes and the same conductivity or Seebeck coefficient.", "The values without an axis are for grains of all orientations side by side. In so low a symmetry the axes are the conductivity's principal ones, which are found anew at each doping and temperature.", "While one sign of carrier conducts, the coefficient depends on how the relaxation time changes with energy, and not on its length. The second set of values has scattering in proportion to the density of states, which in doped crystals missed measurements by more, nearly always falling short, and sometimes had the wrong sign.", "Doping only moves the Fermi level in the static crystal's bands, which is crude at 10²¹ per cm³. Phonon drag and polarons are left out, and whether the crystal can be so doped or so heated isn't calculated.", "The remaining notes are on the crystal's structure and ground state.", "The gap in r²SCAN is typically 20 to 30% too narrow, by our tests."], "caution": "Some of these results are doubtful; see the notes after them.", "values": {"net_doping_per_cm3": [1e+18, 1e+19, 1e+20, 1e+21], "seebeck_coefficient_microvolt_per_K": {"300 K": [713, 515, 318, 131], "600 K": [783, 585, 387, 191], "900 K": [823, 624, 426, 229]}, "seebeck_coefficient_with_scattering_by_density_of_states_microvolt_per_K": {"300 K": [664, 465, 269, 86], "600 K": [743, 545, 347, 153], "900 K": [790, 591, 393, 196]}, "seebeck_coefficient_by_axis_microvolt_per_K": {"best conducting": {"300 K": [712, 513, 316, 131], "600 K": [785, 587, 389, 194], "900 K": [823, 625, 427, 229]}, "second": {"300 K": [712, 514, 317, 126], "600 K": [774, 576, 377, 179], "900 K": [812, 614, 415, 218]}, "third": {"300 K": [731, 532, 336, 157], "600 K": [816, 618, 420, 226], "900 K": [862, 664, 466, 270]}}, "conductivity_over_relaxation_time_1e18_per_ohm_m_s": {"300 K": [0.0049, 0.049, 0.48, 4.1], "600 K": [0.003, 0.03, 0.29, 2.6], "900 K": [0.002, 0.02, 0.2, 1.8]}, "conductivity_over_relaxation_time_by_axis_1e18_per_ohm_m_s": {"best conducting": {"300 K": [0.0082, 0.082, 0.8, 6.8], "600 K": [0.0049, 0.049, 0.49, 4.4], "900 K": [0.0034, 0.034, 0.33, 3.1]}, "second": {"300 K": [0.0058, 0.058, 0.56, 4.7], "600 K": [0.0033, 0.033, 0.33, 2.8], "900 K": [0.0022, 0.022, 0.21, 1.9]}, "third": {"300 K": [0.00087, 0.0087, 0.086, 0.76], "600 K": [0.00065, 0.0065, 0.064, 0.6], "900 K": [0.00052, 0.0052, 0.052, 0.49]}}, "fermi_level_below_the_valence_band_top_eV": {"300 K": [-0.16, -0.1, -0.04, 0.04], "600 K": [-0.38, -0.26, -0.14, -0.01], "900 K": [-0.62, -0.44, -0.26, -0.07]}, "conductivity_mass_in_electron_masses": {"300 K": [5.7, 5.7, 5.8, 6.9], "600 K": [9.5, 9.5, 9.6, 11], "900 K": [14, 14, 14, 15]}, "seebeck_mass_in_electron_masses": {"300 K": [5.5, 5.5, 5.4, 5.1], "600 K": [4.7, 4.7, 4.7, 4.4], "900 K": [4.3, 4.3, 4.2, 4.1]}, "highest_power_factor_over_relaxation_time_1e10_W_per_m_K2_s": {"300 K": 7.7, "600 K": 9.5, "900 K": 9.6}, "doping_at_that_power_factor_per_cm3": {"300 K": 5e+20, "600 K": 1e+21, "900 K": 1e+21}, "seebeck_coefficient_at_that_power_factor_microvolt_per_K": {"300 K": 179, "600 K": 191, "900 K": 229}, "gap_of_these_bands_eV": 4.39}, "structure": {"cell": {"a": 5.678, "b": 5.825, "c": 9.434, "alpha": 84.25, "beta": 76.22, "gamma": 86.99}, "sites": [["Cs", "2i", 0.0174, 0.1487, 0.2875], ["Cs", "2i", 0.2859, 0.7306, 0.016], ["Li", "2i", 0.1946, 0.5866, 0.4215], ["Li", "2i", 0.4322, 0.1835, 0.4397], ["Ge", "2i", 0.3615, 0.3182, 0.7054], ["O", "2i", 0.1426, 0.3599, 0.5958], ["O", "2i", 0.2353, 0.2006, 0.8826], ["O", "2i", 0.4063, 0.8608, 0.3988], ["O", "2i", 0.4811, 0.4291, 0.2902]], "relaxed_in": "r²SCAN", "starting_structure": "a measured one from the Crystallography Open Database"}, "ground_state": {"method": "r²SCAN", "program": "dft", "energy_above_hull_meV_per_atom": 0, "magnetic_order": "none"}, "notes_on_the_results": {"notes": ["The holes are so heavy that they may hop rather than move in bands, which the calculation assumes.", "The bands have a gap of 4.39 eV, against a gap of 4.39 eV without spin–orbit coupling.", "Within 0.3 eV of their top, the valence bands have maxima at the zone-boundary point k = (0, 0.5, 0.5) (one valley), at the zone-boundary point k = (0, 0, 0.5) (one valley, 0.06 eV lower) and at Γ (one valley, 0.22 eV lower). Here k is in the reciprocal axes of the conventional cell. Valleys with a barrier of under 15 meV between them count as one. Where two bands cross, the interpolation can make the crossing look like a valley.", "The sums count the calculated bands' states within 1.2 eV of the band edges, with BoltzTraP2's limit on the Fermi function's argument (fd._FD_XMAX) set to 60. For the second set, our script finds the mean squared velocity at each energy in bins of 0.005 meV, on up to eight randomly shifted k-meshes.", "BoltzTraP2 interpolated the bands from 652 k-points that symmetry leaves distinct, and misses further points near the edges by about 1 meV. The crystal's lattice planes lie up to 9.1 Å apart, so each k-point near a band edge was put on a line of 12 across the zone, at right angles to those planes. As a check, the sums were repeated with lines of half as many, and with a Fourier series that is smoother from one line to the next, each time with other random shifts. That changes the given tables of Seebeck coefficients and conductivities by 3% or less, with a coefficient's size taken as at least 86 μV/K and at most 500.", "The highest power factor is sought among the dopings of 10¹⁷ to 10²¹ per cm³ that give the coefficient the carriers' own sign, and leave the Fermi level within 0.5 eV of the gap. At 600 and 900 K it is still rising at one of those limits."]}, "run_times": {"this_property": ["r²SCAN+SOC single point with band energies, 3 runs (18 atoms, 32 k-points): from 22 s (bands at 53 k-points) to 51 s (bands at 105 k-points) on 16 vCPUs (AMD EPYC), summing to 1.8 min.", "r²SCAN+SOC single point with band energies, 2 runs (18 atoms, 32 k-points, bands at 233 k-points): 3.2 to 6.1 min each on 16 vCPUs (Intel Xeon).", "BoltzTraP2, band interpolation and Boltzmann transport, 3 runs (18 atoms, 15 bands): from 21 s (652 irreducible k-points) to 25 s (439 irreducible k-points) on 4 vCPUs (Intel Xeon), summing to 69 s.", "BoltzTraP2, band interpolation and search for valleys (18 atoms, 15 bands, 192 irreducible k-points): 3 s on 4 vCPUs (Intel Xeon).", "Together these used 3.0 vCPU-hours."]}}